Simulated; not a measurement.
{"formula": "SrCaZn2", "space_group": "P4/mmm", "property": "orbital make-up of the electronic states", "method": {"name": "r²SCAN, with Löwdin's projections of the states", "program": "our DFT code", "known_error": "In our tests on 61 crystals, our DFT code and VASP agreed within 0.05 eV on a centre and 1 point on a share nine times in ten, but another choice of orbitals often changes a share by 10 to 60% of itself, and typically moves a centre by 0.1 eV, or by 0.3 for an early metal's d and 0.7 for a metal's p."}, "notes": ["Our DFT code projects the states on free atoms' orbitals, made orthogonal by Löwdin's method, and our own script averages over energy, so counts and shares are approximate.", "A shell's centre is the mean energy of the middle 80% of its filled states, over all its element's atoms, and its marks are the means around their 10% and 90% points. Its count includes its share of the bonds, so a formally empty shell has one too.", "In our tests against measurement (in arXiv:1505.05245 and arXiv:2007.11150), r²SCAN put the d states of Zn and Cd 1.6 to 3.2 eV too high.", "Energies are from the Fermi level, and states are counted down to −17 eV. A shell may have gaps between its marks, so its centre is a mean and needn't be a level. Weight in a distant band can pull a mark far out, and the centre too.", "Densities of states are of both spins, and are converged to about 5%, except beside narrow peaks and in dips. Those at the Fermi level are averaged over about 0.1 eV, so beside a steep edge they take in its tail.", "The empty d shells of Sr and Ca are projected on for the shares, and not for the counts.", "The d shells of Sr and Ca are wide enough to take in part of the neighbours' states, so their weight at the Fermi level can be too high."], "caution": "Some of these results are doubtful; see the notes after them.", "values": {"filled_shells": {"Zn 3d": {"electrons_per_atom": 10.0, "centre_eV": -7.18, "lower_mark_eV": -7.2, "upper_mark_eV": -7.1}}, "states_at_the_fermi_level_per_eV_per_atom": 0.6, "mean_states_per_eV_per_atom_in_ranges_from_the_fermi_level": {"−1.5 to 0 eV": 0.58, "−0.3 to 0 eV": 0.66, "0 to 0.3 eV": 0.66, "0 to 1.5 eV": 0.54}, "shares_at_the_fermi_level_percent": {"Sr 4d": 34, "Ca 3d": 23, "the rest": 43}, "states_at_the_fermi_level_per_eV_per_atom_of_its_element": {"Sr 4d": 0.8, "Ca 3d": 0.55, "Zn 3d": 0.005}}, "structure": {"cell": {"a": 5.354, "c": 3.748}, "sites": [["Sr", "1a", 0, 0, 0], ["Ca", "1c", 0.5, 0.5, 0], ["Zn", "2e", 0, 0.5, 0.5]], "relaxed_in": "r²SCAN", "starting_structure": "a calculated one from the Alexandria database"}, "ground_state": {"method": "r²SCAN", "program": "our DFT code", "energy_above_hull_meV_per_atom": 62, "magnetic_order": "none"}, "notes_on_the_results": {"notes": ["Within 1.5 eV of the Fermi level the density of states, per eV and atom and averaged over about 0.1 eV, is highest (0.99) at −0.50 eV. It stays above half of that from −0.88 to +0.42 eV. Within 1.5 eV of the Fermi level it is lowest (0.23) at the lower end of that range.", "The rest of the states lies in shells that aren't named, such as most elements' outer s, or in no orbital, as between the atoms. At the Fermi level it is so large that the named shells are a poor description. Most metals' empty p shells aren't projected on, so their neighbours' counts and shares take in part of that weight.", "The remaining notes are on the crystal's structure and ground state.", "Another structure of this formula, one from the Materials Project in space group Pmc2_1, lies 42 meV per atom below the crystal."]}, "run_times": {"this_property": ["Our DFT code, r²SCAN single point with density of states, 2 runs (4 atoms, 490 k-points, 2,592-point k-mesh for the density of states): 32 to 37 s each on 4 vCPUs (Intel Xeon).", "Of these, the runs added for the analysis of the shells (methods run: r²SCAN) used 2.1 vCPU-minutes.", "Of these, the runs added for the analysis of the Fermi level (methods run: r²SCAN) used 2.5 vCPU-minutes.", "A calculation may also rest on runs that weren't added for it."]}}